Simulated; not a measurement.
{"formula": "Al2Te5", "space_group": "C2/m", "property": "point defect", "of": {"defect": "interstitial H"}, "method": {"name": "r²SCAN+rVV10 supercell at one k-point, searched from several starting structures in PBEsol, corrected for its size, and set against HSE06's band edges", "program": "VASP 6.6.1, with our DFT code for the band edges and the permittivity, and pydefect 0.10.1 for the correction", "known_error": "Hydrogen's levels were 0.07 eV from measured ones on average in eight semiconductors; formation energies were 0.5 eV off for Schottky and Frenkel pairs, nearly all in halides, and a like calculation of neutral oxygen vacancies was 0.8 eV off."}, "notes": ["Charges from +1 to −1 were calculated, in a supercell of 49 atoms whose images lie 9.9 Å apart. There, at one mean-value k-point, away from Γ, VASP relaxed twelve defect structures with PBEsol, and then, with r²SCAN+rVV10, the best at each charge that the defect held. A relaxation stops, often at its first step in the second functional, once it is predicted to gain under 4 meV more in the first or 8 meV in the second, and that gain is counted. One that runs out of steps may have up to 50 meV left. The size correction (after Kumagai and Oba) uses a static permittivity of 8 to 55 by axis.", "H₂ is taken as no richer than at 1000 K and 1 bar, and all else is at 0 K.", "Only its likeliest places were calculated, so a lower one may have been missed. Only the nearest neighbours are listed, so longer bonds may be left out.", "The remaining notes are on the crystal's structure and ground state.", "Without spin–orbit coupling, a narrow gap in r²SCAN+rVV10 of a compound of Sb, Te, Hg or Tl can be too wide as well as too narrow."], "values": {"host_band_gap_eV": 1.43, "stable_charges": [1, -1], "transition_levels": [{"charges": "+1/-1", "above_valence_band_eV": 0.48, "below_conduction_band_eV": 0.95}], "formation_energy_with_fermi_level_at_valence_band_top_eV": {"+1": 0.95, "-1": 1.91}, "formation_energy_with_fermi_level_in_mid_gap_eV": 1.2, "growth_for_these_energies": {"favours_the_defect": "most", "chemical_potentials_from_elements_at_0_K_eV": {"H": -0.71}, "in_equilibrium_with": ["H₂ gas at 1000 K and 1 bar"]}}, "structure": {"cell": {"a": 13.705, "b": 4.168, "c": 9.945, "beta": 126.79}, "sites": [["Al", "4i", 0.3726, 0, 0.5972], ["Te", "2a", 0, 0, 0], ["Te", "4i", 0.182, 0, 0.607], ["Te", "4i", 0.4116, 0, 0.1242]], "relaxed_in": "r²SCAN+rVV10", "starting_structure": "a calculated one from the Materials Project"}, "ground_state": {"method": "r²SCAN+rVV10", "program": "our DFT code", "energy_above_hull_meV_per_atom": 0, "magnetic_order": "none"}, "notes_on_the_results": {"notes": ["Aligned by the mean electrostatic potential, HSE06's valence-band top lies 0.19 eV below r²SCAN+rVV10's, and its conduction-band bottom 0.07 eV above r²SCAN+rVV10's, whose gap is 1.16 eV with the supercell's settings. These values leave out spin–orbit coupling, which narrows the ground state's gap by 0.03 eV. Unless it is said below, a deep level stays put while those edges move, so its depth changes by that edge's shift.", "The level (+1/−1) takes more than one electron at once (negative U), and there the charge 0 lies 0.46 eV higher by a hydrogen-like estimate.", "At a charge of +1, it has 1 Te at 1.69 Å. At a charge of −1, it has 2 Al at 1.76 Å, and 2 Al atoms have moved 0.7 Å towards it."]}, "run_times": {"this_property": ["Our DFT code, r²SCAN single point, 2 runs (7 atoms): 9 s (48 k-points) and 14 s (180 k-points) on 4 vCPUs (AMD EPYC).", "Our DFT code, r²SCAN single point with band energies, 4 runs (7 atoms): from 9 s (48 k-points, bands at 10 k-points) to 16 s (48 k-points, bands at 61 k-points) on 4 vCPUs (AMD EPYC), summing to 54 s.", "Our DFT code, HSE06 single point with band energies (7 atoms, 81 k-points, bands at 8 k-points): 2.5 min on 16 vCPUs (AMD EPYC).", "Our DFT code, r²SCAN DFPT Γ-point phonons, permittivity and Born charges with their ground state (7 atoms, 81 k-points, 192-point k-mesh for the density and further k-points of its own for the field's response): 77 s on 16 vCPUs (AMD EPYC).", "pydefect, finite-size charge corrections, 12 runs: 2 to 4 s each on 4 vCPUs, summing to 33 s.", "Its runs, timed or not, include those on the perfect crystal, and any on an element, but not those behind its hull of competing phases."]}}